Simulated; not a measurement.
{"formula": "CuC5N2H5I", "space_group": "P-1", "property": "orbital make-up of the electronic states", "method": {"name": "r²SCAN+rVV10, with Löwdin's projections of the states", "program": "our DFT code", "known_error": "In our tests on 61 crystals, our DFT code and VASP agreed within 0.05 eV on a centre and 1 point on a share nine times in ten, but another choice of orbitals often changes a share by 10 to 60% of itself, and typically moves a centre by 0.1 eV, or by 0.3 for an early metal's d and 0.7 for a metal's p."}, "notes": ["Our DFT code projects the states on free atoms' orbitals, made orthogonal by Löwdin's method, and our own script averages over energy, so counts and shares are approximate.", "A shell's centre is the mean energy of the middle 80% of its filled states, over all its element's atoms, and its marks are the means around their 10% and 90% points. Its count includes its share of the bonds, so a formally empty shell has one too.", "What a shell has below the lowest energy that is counted, as in the 2s bands of N, O and F, is left out, so its count can be short.", "Energies are from the valence-band top, and states are counted down to −12 eV. A shell may have gaps between its marks, so its centre is a mean and needn't be a level. Weight in a distant band can pull a mark far out, and the centre too.", "The shares of the highest filled and the lowest empty state are means over any states that are degenerate with them. Those within 0.3 eV can differ, since a flatter band nearby can outweigh that state.", "The rest of the states lies in shells that aren't named, such as most elements' outer s, or in no orbital, as between the atoms. Most metals' empty p shells aren't projected on, so their neighbours' counts and shares take in part of that weight.", "These states are calculated without spin–orbit coupling, which would split I 5p.", "The remaining notes are on the crystal's structure and ground state.", "r²SCAN binds monovalent Cu in halides too weakly against divalent Cu and the metal, by 0.3 to 0.5 eV for each Cu atom in our tests against measurement. So it makes the real CuCl, CuBr and CuI unstable, and halides with less Cu too stable.", "r²SCAN+rVV10 puts Cu's and Ag's filled d levels too high, so such a compound's gap is typically 0.6 to 1.1 eV too narrow, and can close."], "values": {"filled_shells": {"Cu 3d": {"electrons_per_atom": 9.8, "centre_eV": -1.3, "lower_mark_eV": -3.1, "upper_mark_eV": -0.3}, "C 2p": {"electrons_per_atom": 2.5, "centre_eV": -6.46, "lower_mark_eV": -9.5, "upper_mark_eV": -3.2}, "N 2p": {"electrons_per_atom": 3.4, "centre_eV": -5.36, "lower_mark_eV": -9.7, "upper_mark_eV": -2.6}, "H 1s": {"electrons_per_atom": 0.6, "centre_eV": -6.61, "lower_mark_eV": -9.2, "upper_mark_eV": -4.7}, "I 5p": {"electrons_per_atom": 5.5, "centre_eV": -2.79, "lower_mark_eV": -4.4, "upper_mark_eV": -0.4}}, "shares_within_0.3_eV_of_the_valence_band_top_percent": {"Cu 3d": 60, "I 5p": 31, "N 2p": 4, "C 2p": 1, "the rest": 3}, "shares_within_0.3_eV_of_the_conduction_band_bottom_percent": {"C 2p": 52, "N 2p": 38, "Cu 3d": 5, "I 5p": 2, "the rest": 3}, "shares_of_the_highest_filled_state_percent": {"Cu 3d": 52, "I 5p": 42, "N 2p": 3, "C 2p": 1, "the rest": 2}, "shares_of_the_lowest_empty_state_percent": {"C 2p": 52, "N 2p": 40, "Cu 3d": 4, "I 5p": 1, "the rest": 3}}, "structure": {"cell": {"a": 4.14, "b": 7.679, "c": 10.501, "alpha": 88.56, "beta": 87.9, "gamma": 79.14}, "sites": [["Cu", "2i", 0.1881, 0.3786, 0.0613], ["C", "2i", 0.1332, 0.5621, 0.6574], ["C", "2i", 0.133, 0.2782, 0.3353], ["C", "2i", 0.3871, 0.0118, 0.6752], ["C", "2i", 0.455, 0.0465, 0.4393], ["C", "2i", 0.4823, 0.912, 0.783], ["N", "2i", 0.2139, 0.19, 0.4434], ["N", "2i", 0.2814, 0.2345, 0.2202], ["H", "2i", 0.0286, 0.4452, 0.6376], ["H", "2i", 0.1956, 0.1287, 0.6798], ["H", "2i", 0.2609, 0.5363, 0.7469], ["H", "2i", 0.3054, 0.5787, 0.579], ["H", "2i", 0.3652, 0.9472, 0.8752], ["I", "2i", 0.2355, 0.7144, 0.0854]], "relaxed_in": "r²SCAN+rVV10", "starting_structure": "a measured one from the Crystallography Open Database"}, "ground_state": {"method": "r²SCAN+rVV10", "program": "our DFT code", "energy_above_hull_meV_per_atom": 195, "magnetic_order": "none"}, "run_times": {"this_property": ["Our DFT code, r²SCAN+rVV10 single point with density of states (28 atoms, 84 k-points, 672-point k-mesh for the density of states): 62 s on 16 vCPUs (AMD EPYC)."]}}